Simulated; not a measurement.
{"formula": "Tl3LaSm2Te6", "space_group": "C2/m", "property": "orbital make-up of the electronic states", "method": {"name": "r²SCAN+rVV10, with Löwdin's projections of the states", "program": "our DFT code", "known_error": "In our tests on 61 crystals, our DFT code and VASP agreed within 0.05 eV on a centre and 1 point on a share nine times in ten, but another choice of orbitals often changes a share by 10 to 60% of itself, and typically moves a centre by 0.1 eV, or by 0.3 for an early metal's d and 0.7 for a metal's p."}, "notes": ["Our DFT code projects the states on free atoms' orbitals, made orthogonal by Löwdin's method, and our own script averages over energy, so counts and shares are approximate.", "A shell's centre is the mean energy of the middle 80% of its filled states, over all its element's atoms, and its marks are the means around their 10% and 90% points. Its count includes its share of the bonds, so a formally empty shell has one too.", "Energies are from the valence-band top, and states are counted down to −12 eV, or −17 for Tl 6s, Tl 6p, La 5d, Sm 5d, Te 5s and Te 5p. A shell may have gaps between its marks, so its centre is a mean and needn't be a level. Weight in a distant band can pull a mark far out, and the centre too.", "The shares of the highest filled and the lowest empty state are means over any states that are degenerate with them. Those within 0.3 eV can differ, since a flatter band nearby can outweigh that state.", "The rest of the states lies in shells that aren't named, such as most elements' outer s, or in no orbital, as between the atoms. Most metals' empty p shells aren't projected on, so their neighbours' counts and shares take in part of that weight.", "The d shells of La and Sm are wide enough to take in part of the neighbours' states, so their weight in the filled states can be too high.", "The f shell of La is empty in the free atom, so its count is mixed in from other states, and its weight in the filled states depends much on the projection.", "These states are calculated without spin–orbit coupling, which would split Te 5p and Tl 6p.", "The remaining notes are on the crystal's structure and ground state.", "Sm is calculated as trivalent, with its 4f electrons held in the core, so their moment and levels are left out. Its PAW file is pslibrary's, regenerated with an added f projector that was set by agreement with VASP.", "Sm's empty 4f level may really lie below the conduction band, and narrow the gap.", "Without spin–orbit coupling, a narrow gap in r²SCAN+rVV10 of a compound of Sb, Te, Hg or Tl can be too wide as well as too narrow.", "The ground state's values with spin–orbit coupling are our DFT code's without it, plus the changes that VASP finds in r²SCAN, since our DFT code can't add it with our PAW files that hold 4f electrons in the core."], "structure": {"cell": {"a": 7.844, "b": 13.584, "c": 8.479, "beta": 107.95}, "sites": [["Tl", "2a", 0, 0, 0], ["Tl", "4g", 0, 0.3354, 0], ["La", "2d", 0, 0.5, 0.5], ["Sm", "4h", 0, 0.167, 0.5], ["Te", "4i", 0.2328, 0, 0.7205], ["Te", "8j", 0.2446, 0.3297, 0.7228]], "relaxed_in": "r²SCAN+rVV10", "starting_structure": "a calculated one from the Alexandria database"}, "values": {"filled_shells": {"Tl 6s": {"electrons_per_atom": 1.9, "centre_eV": -5.2, "lower_mark_eV": -6.2, "upper_mark_eV": -1.6}, "Tl 6p": {"electrons_per_atom": 1.0, "centre_eV": null, "lower_mark_eV": null, "upper_mark_eV": -2.0}, "La 5d": {"electrons_per_atom": 1.8, "centre_eV": null, "lower_mark_eV": null, "upper_mark_eV": -1.6}, "La 4f": {"electrons_per_atom": 0.2, "centre_eV": -1.76, "lower_mark_eV": -4.3, "upper_mark_eV": -1.0}, "Sm 5d": {"electrons_per_atom": 1.9, "centre_eV": null, "lower_mark_eV": null, "upper_mark_eV": -1.6}, "Te 5s": {"electrons_per_atom": 1.7, "centre_eV": -10.95, "lower_mark_eV": -11.6, "upper_mark_eV": -9.9}, "Te 5p": {"electrons_per_atom": 4.5, "centre_eV": -2.45, "lower_mark_eV": -4.1, "upper_mark_eV": -1.4}}, "shares_within_0.3_eV_of_the_valence_band_top_percent": {"Te 5p": 69, "Tl 6s": 21, "La 4f": 4, "Tl 6p": 2, "Sm 5d": 1, "Te 5s": 1, "La 5d": 1, "the rest": 1}, "shares_within_0.3_eV_of_the_conduction_band_bottom_percent": {"Sm 5d": 53, "La 5d": 26, "Te 5p": 10, "La 4f": 2, "Tl 6p": 1, "Te 5s": 1, "the rest": 8}, "shares_of_the_highest_filled_state_percent": {"Te 5p": 71, "Tl 6s": 23, "La 4f": 5, "Te 5s": 1, "the rest": 1}, "shares_of_the_lowest_empty_state_percent": {"Sm 5d": 53, "La 5d": 26, "Te 5p": 10, "Te 5s": 1, "the rest": 9}}, "ground_state": {"method": "r²SCAN+rVV10", "program": "our DFT code", "energy_above_hull_meV_per_atom": 1, "magnetic_order_without_4f_moments": "none"}, "notes_on_the_results": {"notes": ["Part of Tl 6p lies far down, among the s bands, which pull its lower mark down to −11.0 eV, and can pull its centre too, which comes out at −4.31 eV, so neither is given as a value.", "Part of La 5d lies far down, among the s bands, which pull its lower mark down to −9.5 eV, and can pull its centre too, which comes out at −3.09 eV, so neither is given as a value.", "Part of Sm 5d lies far down, among the s bands, which pull its lower mark down to −8.9 eV, and can pull its centre too, which comes out at −2.96 eV, so neither is given as a value."]}, "run_times": {"this_property": ["Our DFT code, r²SCAN+rVV10 single point with density of states (12 atoms, 100 k-points, 567-point k-mesh for the density of states): 85 s on 16 vCPUs (Intel Xeon)."]}}